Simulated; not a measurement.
{"formula": "Pd2Ge", "space_group": "P-62m", "property": "relaxed structure and ground state", "method": {"name": "r²SCAN", "program": "dft", "in_general": "The crystal is relaxed with density functional theory in a plane-wave PAW code, using r²SCAN, a meta-GGA functional, with spin. DFT starts from a learned potential's guess (PET-MAD or PET-OMat) where that lies near the starting structure, and from the starting structure too where the guess goes far. A few collinear magnetic orders are tried wherever a moment survives, and the relaxation keeps the starting symmetry unless such an order lowers it. All this is at 0 K, for perfectly ordered crystals, without zero-point energy, spin–orbit coupling, a Hubbard U or long-range dispersion forces."}, "values": {"volume_Å3_per_atom": 15.05, "density_g_per_cm3": 10.5, "formation_energy_eV_per_atom": -0.522, "cohesive_energy_eV_per_atom": 4.55, "band_gap_eV": 0.0, "magnetic_order": "none"}, "structure": {"cell": {"a": 6.671, "c": 3.514}, "sites": [["Pd", "3f", 0.3931, 0, 0], ["Pd", "3g", 0.733, 0, 0.5], ["Ge", "1a", 0, 0, 0], ["Ge", "2d", "1/3", "2/3", 0.5]], "relaxed_in": "r²SCAN", "starting_structure": "a calculated one from the Materials Project", "before_relaxation": {"space_group": "P-62m", "cell": {"a": 6.693, "c": 3.498}, "sites": [["Pd", "3f", 0.3936, 0, 0], ["Pd", "3g", 0.7334, 0, 0.5], ["Ge", "1a", 0, 0, 0], ["Ge", "2d", "1/3", "2/3", 0.5]]}}, "notes_on_the_results": {"notes": ["Relaxed Pd₂Ge: space group P-62m, 9 atoms in the primitive cell, 15.05 Å³ per atom, 10.50 g/cm³", "Neighbours: Pd1 has 5 Ge (1 at 2.62 and 4 at 2.70 Å) and 6 Pd (2 at 2.87 and 4 at 2.91 Å). Pd2 has 4 Ge (2 at 2.47 and 2 at 2.50 Å) and 6 Pd (2 at 2.87 and 4 at 2.91 Å). Ge1 has 9 Pd (6 at 2.50 and 3 at 2.62 Å) [tricapped trigonal prism]. Ge2 has 9 Pd (3 at 2.47 and 6 at 2.70 Å). The shortest Ge–Ge distance is 3.51 Å.", "Formation energy: −0.522 eV per atom, from fcc Pd (space group Fm-3m, ferromagnetic in r²SCAN, unlike the real metal; the moments lower it by about 10 meV per atom) and Ge (space group Fd-3m).", "Magnetism: no moments. No lower state came from starting with parallel spins.", "Band gap (r²SCAN): none, so it is a metal. Its electrons could fill whole bands, but these overlap the next by at least 1.94 eV. The density of states at the Fermi level, averaged over about 0.1 eV, is 0.21 per eV per atom."]}, "run_times": {"this_calculation": ["r²SCAN single point, 5 runs (9 atoms): from 13 s (270 k-points, spin-polarised, light settings) to 34 s (112 k-points, spin-polarised) on 4 vCPUs, summing to 1.8 min.", "r²SCAN relaxation (9 atoms, 396 k-points, 4 steps): 9 s on 16 vCPUs (Intel Xeon).", "r²SCAN relaxation (9 atoms, 896 k-points, 4 steps): 39 s on 4 vCPUs (Intel Xeon 6975P-C).", "r²SCAN single point with band energies (9 atoms, 396 k-points, bands at 158 k-points): 26 s on 4 vCPUs (Intel Xeon 6975P-C).", "Together these used 14 vCPU-minutes."]}}